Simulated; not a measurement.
{"formula": "Cs4RbAu2H", "space_group": "C2/m", "property": "plasma frequency and Fermi velocity", "method": {"name": "r²SCAN", "program": "The DFT code and BoltzTraP2 26.3.1", "known_error": "In our tests on 28 metals, its plasma frequencies missed the measured ones by 13% in the median and were mostly too high, most of all in the magnets Fe and FeSn, at 1.7 and 2.6 times the measured."}, "notes": ["BoltzTraP2 interpolated the bands from 144 irreducible k-points. The sums over the Fermi surface are at 300 K, without spin–orbit coupling. The plasma frequency is Drude's, unscreened. All electrons are taken to have one mean free path λ, which isn't calculated. Correlations that make electrons heavier are left out."], "values": {"plasma_frequency_eV": 1.82, "rms_fermi_velocity_1e5_m_per_s": 3.36, "resistivity_times_mean_free_path_1e-16_ohm_m2": 52.7, "lowest_plasma_frequency_eV": 1.37, "highest_plasma_frequency_eV": 2.08, "resistivity_times_mean_free_path_along_best_axis_1e-16_ohm_m2": 40.7, "resistivity_times_mean_free_path_along_worst_axis_1e-16_ohm_m2": 86.8}, "structure": {"cell": {"a": 16.209, "b": 4.67, "c": 12.526, "beta": 121.79}, "sites": [["Cs", "4i", 0.106, 0, 0.4307], ["Cs", "4i", 0.3174, 0, 0.2252], ["Rb", "2a", 0, 0, 0], ["Au", "4i", 0.3352, 0, 0.7393], ["H", "2d", 0, 0.5, 0.5]], "relaxed_in": "r²SCAN", "starting_structure": "a calculated one from the Alexandria database"}, "ground_state": {"method": "r²SCAN", "program": "dft", "energy_above_hull_meV_per_atom": 49, "magnetic_order": "none"}, "notes_on_the_results": {"notes": ["The plasma frequency is 2.08 eV along b, 1.92 at 4° from the normal to the bc plane and 1.37 at 4° from c, with a root mean square of 1.82. On their own k-mesh, these sums have 0.56 states per eV and atom at the Fermi level.", "The resistivity times λ is 40.7 × 10⁻¹⁶ Ω m² along b, 47.9 at 7° from the normal to the bc plane and 86.8 at 7° from c, with a harmonic mean of 52.7."]}, "run_times": {"this_property": ["r²SCAN single point with band energies, 3 runs (8 atoms, 108 k-points): from 13 s (bands at 144 k-points) to 27 s (bands at 320 k-points) on 16 vCPUs (Intel Xeon), summing to 55 s.", "BoltzTraP2, band interpolation and Boltzmann transport, 2 runs (8 atoms, 3 bands): 3 s (58 irreducible k-points) and 3 s (144 irreducible k-points) on 4 vCPUs (AMD EPYC).", "Together these used 15 vCPU-minutes."]}}